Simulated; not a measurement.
{"material": "amorphous Si₀.₈Zr₀.₂O₂ on Ga₂AsSb", "family": "amorphous insulators on silicon, germanium and other cubic channels", "design": {"channel": "Ga2AsSb", "host": "Si", "guest": "Zr", "share": 0.2, "nitrogen": 0}, "what": "one periodic stack of amorphous Si₀.₈Zr₀.₂O₂ and Ga₂AsSb(001), with two interfaces", "formula": "Ga48Zr10As20O112Sb20Si40", "method": "A stack is periodic, with two abrupt interfaces on Ga₂AsSb(001), and has no native oxide, interlayer, hydrogen or fixed charge. Both of the channel's faces end in Ga. The insulator has just enough extra anions to take the electrons of the faces' cut bonds. The channel is an unstrained, ordered cell of eight atoms, and not a random alloy. The insulator was melted and quenched between the faces by the learned potential PET-MAD, with every mass set to 25 u, under restraints that keep the channel whole, its back bonds free of anions, the anions apart and the film unpolarised. Then r²SCAN relaxed it for up to about eight steps at one k-point, with the channel's inner planes held, and lined up the two sides by the potentials at their atoms. The insulator's edges are medians over 6 cells of the glass alone, which PET-MAD quenched and r²SCAN relaxed. They are from PBE0 with 1/ε∞ of exact exchange, in one snapshot of PET-MAD's zero-point and 300 K vibrations. The channel's edges are HSE06's at r²SCAN's lattice, with the valence edge raised as spin–orbit coupling raises r²SCAN's. The code is our DFT code, but for the channel's lattice and spin–orbit shift and the glass's ε∞, which are VASP's.", "check_against_measurements": {"summary": "This method failed its check, against internal photoemission from one group on 12 channels and photoemission from seven groups on silicon. Between channels, a change in the insulator's conduction edge over the channel's valence edge was 0.68 eV off (root mean square), where 0.5 was allowed and predicting no change gives 0.70. A change of insulator was 0.69 eV off for electrons, against 0.64, and 0.87 for holes, against 0.92. Without silica, both were about twice as far off as predicting no change. Against internal photoemission, the conduction edges of insulators other than silica lay 0.5 eV too low on silicon, on average, and 0.5 eV too high on germanium. Barriers for holes were 0.7 eV too high on average, and Al₂O₃'s and HfO₂'s on silicon 0.9 to 2.3 eV too high. Nine of the alloy channels weren't compared, SiGe among them. The channel's gap, which the barrier for electrons subtracts, is unchecked, as are the density, the permittivity and the bonds.", "properties": {}}, "caveats": ["The potential feels no long-range field, and it sets where the ions near the interface end up, and so the interface's dipole. Melting eight pairs again in r²SCAN moved their mean barriers by up to 0.7 eV, and the standard errors leave that out.", "A stack has a gap if r²SCAN gives it over 0.3 eV at its one k-point. The others are averaged in, and the mean is unsound if they are the majority.", "By our own rule, a cell is partly crystallised if its cations' strongest Bragg peak is over half a perfect crystal's. Glassy ones have 0.15 to 0.4 of it, and some lie between.", "The hybrid's gaps of these glasses can miss those of real films by about 2 eV either way. Silica's is 9.9 eV against a measured 8.9 (Afanas'ev and Stesmans, 2000)."], "this_stack": {"electron_barrier_ev": 3.584, "hole_barrier_ev": 4.992, "r2scan_gap_at_one_k_point_ev": 1.165}, "mean_of_all_stacks": {"electron_barrier_ev": 3.943, "hole_barrier_ev": 4.633, "percent_with_a_gap": 100.0}, "partly_crystallised": false, "strongest_bragg_peak_of_the_cations": 0.193, "mean_atom_of_the_channel_faces": {"bonds_to_insulator_anions": 2.0, "bonds_to_insulator_cations": 0.062, "bonds_along_the_face": 0.0, "share_with_under_four_bonds": 0.125}, "largest_force_left_ev_angstrom": 0.16, "quench_ps": 13.8, "structure_from_learned_potential": {"lattice_angstrom": [[11.814, 0.0, 0.0], [0.0, 11.814, 0.0], [0.0, 0.0, 33.567]], "sites_fractional": [["Ga", 0.0179, 0.9767, 0.4324], ["Ga", 0.2193, 0.2088, 0.4443], ["Ga", 0.0199, 0.5021, 0.439], ["Ga", 0.2236, 0.7253, 0.448], ["Ga", 0.5236, 0.984, 0.4239], ["Ga", 0.7059, 0.2167, 0.4293], ["Ga", 0.5362, 0.5427, 0.4408], ["Ga", 0.663, 0.792, 0.4573], ["As", 0.1352, 0.3666, 0.3989], ["Sb", 0.3707, 0.1203, 0.3968], ["As", 0.1337, 0.8566, 0.3929], ["Sb", 0.3742, 0.6321, 0.3986], ["As", 0.6241, 0.3825, 0.397], ["Sb", 0.8799, 0.1202, 0.3969], ["As", 0.6463, 0.8628, 0.3873], ["Sb", 0.8707, 0.6411, 0.4062], ["Ga", 0.0118, 0.2534, 0.3531], ["Ga", 0.2392, 0.9953, 0.3513], ["Ga", 0.001, 0.7379, 0.3534], ["Ga", 0.245, 0.4995, 0.3539], ["Ga", 0.508, 0.2531, 0.353], ["Ga", 0.7485, 0.0066, 0.3489], ["Ga", 0.5065, 0.7474, 0.3504], ["Ga", 0.7573, 0.5083, 0.3559], ["As", 0.125, 0.125, 0.3079], ["Sb", 0.375, 0.375, 0.3079], ["As", 0.125, 0.625, 0.3079], ["Sb", 0.375, 0.875, 0.3079], ["As", 0.625, 0.125, 0.3079], ["Sb", 0.875, 0.375, 0.3079], ["As", 0.625, 0.625, 0.3079], ["Sb", 0.875, 0.875, 0.3079], ["Ga", 0.0087, 0.0, 0.2639], ["Ga", 0.2413, 0.25, 0.2639], ["Ga", 0.0087, 0.5, 0.2639], ["Ga", 0.2413, 0.75, 0.2639], ["Ga", 0.5087, 0.0, 0.2639], ["Ga", 0.7413, 0.25, 0.2639], ["Ga", 0.5087, 0.5, 0.2639], ["Ga", 0.7413, 0.75, 0.2639], ["As", 0.125, 0.375, 0.22], ["Sb", 0.375, 0.125, 0.22], ["As", 0.125, 0.875, 0.22], ["Sb", 0.375, 0.625, 0.22], ["As", 0.625, 0.375, 0.22], ["Sb", 0.875, 0.125, 0.22], ["As", 0.625, 0.875, 0.22], ["Sb", 0.875, 0.625, 0.22], ["Ga", 0.0087, 0.25, 0.176], ["Ga", 0.2413, 0.0, 0.176], ["Ga", 0.0087, 0.75, 0.176], ["Ga", 0.2413, 0.5, 0.176], ["Ga", 0.5087, 0.25, 0.176], ["Ga", 0.7413, 0.0, 0.176], ["Ga", 0.5087, 0.75, 0.176], ["Ga", 0.7413, 0.5, 0.176], ["As", 0.125, 0.125, 0.132], ["Sb", 0.375, 0.375, 0.132], ["As", 0.125, 0.625, 0.132], ["Sb", 0.375, 0.875, 0.132], ["As", 0.625, 0.125, 0.132], ["Sb", 0.875, 0.375, 0.132], ["As", 0.625, 0.625, 0.132], ["Sb", 0.875, 0.875, 0.132], ["Ga", 0.0144, 0.0035, 0.0833], ["Ga", 0.2442, 0.2447, 0.0868], ["Ga", 0.0198, 0.4951, 0.0872], ["Ga", 0.2296, 0.7575, 0.0865], ["Ga", 0.5082, 0.0043, 0.0874], ["Ga", 0.7462, 0.2436, 0.0854], ["Ga", 0.5072, 0.4995, 0.0891], ["Ga", 0.7377, 0.7523, 0.0918], ["As", 0.1447, 0.3777, 0.041], ["Sb", 0.3756, 0.1254, 0.0403], ["As", 0.1144, 0.8682, 0.0382], ["Sb", 0.3616, 0.6168, 0.0475], ["As", 0.6132, 0.3652, 0.0464], ["Sb", 0.8942, 0.1413, 0.0357], ["As", 0.6367, 0.8823, 0.0478], ["Sb", 0.872, 0.6248, 0.0515], ["Ga", 0.0227, 0.2989, 0.988], ["Ga", 0.2612, 0.9733, 0.9992], ["Ga", 0.9166, 0.7537, 0.9916], ["Ga", 0.2803, 0.4747, 0.9926], ["Ga", 0.4758, 0.2813, 0.9961], ["Ga", 0.7714, 0.9843, 0.0], ["Ga", 0.5176, 0.7396, 0.0174], ["Ga", 0.7259, 0.5039, 0.0128], ["Si", 0.9651, 0.389, 0.521], ["O", 0.9878, 0.7092, 0.8209], ["Si", 0.9942, 0.2003, 0.9008], ["Zr", 0.555, 0.7654, 0.7367], ["O", 0.3852, 0.9976, 0.8583], ["Si", 0.5845, 0.6217, 0.9484], ["O", 0.2635, 0.9498, 0.765], ["O", 0.4744, 0.4636, 0.6552], ["Zr", 0.5912, 0.0152, 0.5062], ["Si", 0.6593, 0.5361, 0.7122], ["O", 0.4803, 0.7116, 0.9596], ["Si", 0.8986, 0.5846, 0.7192], ["Si", 0.3825, 0.8047, 0.9461], ["O", 0.6221, 0.1023, 0.455], ["Si", 0.2769, 0.5203, 0.856], ["O", 0.8713, 0.0514, 0.7378], ["O", 0.8046, 0.8195, 0.6557], ["O", 0.4936, 0.9496, 0.782], ["O", 0.8997, 0.6197, 0.6728], ["O", 0.9142, 0.8411, 0.5451], ["Si", 0.1605, 0.9124, 0.7358], ["O", 0.5866, 0.6444, 0.6952], ["O", 0.2246, 0.0364, 0.95], ["O", 0.944, 0.3211, 0.7866], ["Zr", 0.0693, 0.1207, 0.517], ["O", 0.5466, 0.4286, 0.8429], ["Si", 0.3764, 0.1716, 0.699], ["O", 0.467, 0.0145, 0.6137], ["Zr", 0.2617, 0.8804, 0.5436], ["Si", 0.611, 0.9332, 0.808], ["O", 0.2016, 0.8312, 0.699], ["O", 0.409, 0.4301, 0.5504], ["O", 0.9191, 0.0415, 0.514], ["O", 0.4103, 0.8463, 0.5716], ["O", 0.2545, 0.7592, 0.9457], ["O", 0.2408, 0.1473, 0.878], ["O", 0.5648, 0.2095, 0.6127], ["O", 0.6448, 0.0528, 0.5604], ["O", 0.4877, 0.2454, 0.7063], ["O", 0.6806, 0.3632, 0.8961], ["Zr", 0.4757, 0.4717, 0.7921], ["Si", 0.6424, 0.6721, 0.815], ["O", 0.6471, 0.8024, 0.7941], ["Si", 0.7121, 0.3956, 0.5493], ["O", 0.5696, 0.6199, 0.7761], ["O", 0.9991, 0.2621, 0.5342], ["O", 0.6748, 0.0784, 0.9737], ["O", 0.4638, 0.6115, 0.5887], ["O", 0.0044, 0.2317, 0.7199], ["Si", 0.6757, 0.169, 0.5832], ["O", 0.7707, 0.4706, 0.9625], ["Si", 0.6044, 0.1167, 0.9359], ["Si", 0.8919, 0.5111, 0.9452], ["Si", 0.2627, 0.3579, 0.7322], ["O", 0.1331, 0.8239, 0.5752], ["Si", 0.8464, 0.0088, 0.7827], ["O", 0.2923, 0.6242, 0.8873], ["O", 0.7948, 0.2587, 0.8409], ["O", 0.6599, 0.4416, 0.5906], ["O", 0.2889, 0.4945, 0.6141], ["O", 0.7086, 0.0175, 0.6533], ["O", 0.1431, 0.5925, 0.4719], ["O", 0.9539, 0.4597, 0.7247], ["O", 0.5881, 0.8362, 0.6282], ["O", 0.3189, 0.6379, 0.6724], ["O", 0.9508, 0.8743, 0.4661], ["O", 0.8438, 0.4278, 0.5413], ["Si", 0.6854, 0.8852, 0.6598], ["Si", 0.9739, 0.7769, 0.78], ["Si", 0.918, 0.2324, 0.8218], ["O", 0.1981, 0.5449, 0.9548], ["Si", 0.3728, 0.1767, 0.5234], ["Zr", 0.0064, 0.5946, 0.8617], ["O", 0.7114, 0.0156, 0.7939], ["O", 0.6165, 0.6126, 0.9962], ["O", 0.0798, 0.4586, 0.5333], ["O", 0.3661, 0.3793, 0.762], ["O", 0.0413, 0.0693, 0.8989], ["Si", 0.3549, 0.5373, 0.5741], ["O", 0.45, 0.2144, 0.8659], ["O", 0.8684, 0.2308, 0.915], ["O", 0.9325, 0.6354, 0.9583], ["O", 0.7419, 0.8949, 0.4953], ["Si", 0.377, 0.0234, 0.7693], ["O", 0.3981, 0.7786, 0.7249], ["O", 0.2635, 0.2263, 0.7175], ["Si", 0.355, 0.1291, 0.8506], ["O", 0.5696, 0.6575, 0.854], ["O", 0.7688, 0.5801, 0.7356], ["O", 0.6354, 0.6443, 0.4614], ["O", 0.3457, 0.5494, 0.8155], ["O", 0.5181, 0.0182, 0.9227], ["O", 0.7313, 0.2258, 0.6802], ["Si", 0.1359, 0.5788, 0.5221], ["Si", 0.1667, 0.1082, 0.9165], ["O", 0.0849, 0.676, 0.9027], ["O", 0.1004, 0.1015, 0.4569], ["O", 0.4412, 0.4642, 0.4734], ["O", 0.259, 0.5949, 0.544], ["O", 0.5337, 0.2337, 0.946], ["O", 0.6214, 0.4332, 0.5149], ["Si", 0.4864, 0.3999, 0.5121], ["O", 0.2743, 0.4321, 0.6915], ["Si", 0.8523, 0.7008, 0.6374], ["O", 0.8522, 0.879, 0.9735], ["Si", 0.9767, 0.0994, 0.7113], ["Si", 0.484, 0.944, 0.8847], ["O", 0.1404, 0.506, 0.8473], ["O", 0.4275, 0.8318, 0.9021], ["O", 0.9217, 0.0969, 0.6668], ["Si", 0.0116, 0.7661, 0.5671], ["O", 0.0106, 0.2548, 0.8568], ["Si", 0.3187, 0.7697, 0.6855], ["O", 0.638, 0.8733, 0.7048], ["O", 0.8796, 0.8766, 0.7867], ["O", 0.0402, 0.6671, 0.5356], ["Si", 0.8812, 0.9114, 0.5055], ["Si", 0.4371, 0.1451, 0.6115], ["O", 0.3306, 0.4101, 0.8778], ["Si", 0.3407, 0.5065, 0.659], ["O", 0.4239, 0.0511, 0.5128], ["O", 0.3718, 0.8407, 0.649], ["O", 0.2539, 0.2095, 0.5], ["O", 0.4024, 0.056, 0.723], ["O", 0.383, 0.3795, 0.9689], ["O", 0.1837, 0.0294, 0.5437], ["O", 0.7906, 0.168, 0.6087], ["O", 0.3624, 0.1701, 0.6506], ["O", 0.5916, 0.928, 0.855], ["O", 0.757, 0.6052, 0.8266], ["O", 0.0963, 0.2305, 0.9348], ["Si", 0.0105, 0.3485, 0.7453], ["O", 0.592, 0.4318, 0.7328], ["O", 0.5383, 0.5147, 0.9231], ["Zr", 0.6848, 0.5387, 0.8797], ["O", 0.3683, 0.1836, 0.5721], ["O", 0.6982, 0.2585, 0.5479], ["O", 0.8744, 0.5195, 0.8949], ["O", 0.4724, 0.2621, 0.5077], ["O", 0.9512, 0.4033, 0.4734], ["O", 0.1415, 0.3801, 0.753], ["O", 0.2496, 0.8115, 0.4913], ["O", 0.3888, 0.8893, 0.9835], ["O", 0.3516, 0.1258, 0.801], ["O", 0.9526, 0.6856, 0.7449], ["Si", 0.7545, 0.2528, 0.8872], ["Si", 0.7921, 0.1262, 0.6549], ["Zr", 0.6, 0.3296, 0.6781], ["O", 0.6888, 0.6626, 0.9219], ["O", 0.5336, 0.8875, 0.4704], ["Zr", 0.6014, 0.5689, 0.6225], ["O", 0.679, 0.1424, 0.8962], ["O", 0.086, 0.8419, 0.7667], ["O", 0.7448, 0.6499, 0.614], ["O", 0.6947, 0.4773, 0.6696], ["Si", 0.2051, 0.647, 0.9238], ["O", 0.9174, 0.0986, 0.8098], ["Si", 0.4603, 0.8786, 0.6149], ["O", 0.0871, 0.0182, 0.7173], ["O", 0.9584, 0.7222, 0.6083], ["O", 0.9825, 0.4139, 0.956], ["Zr", 0.4789, 0.3586, 0.897]]}, "structure_after_r2scan": {"lattice_angstrom": [[11.814, 0.0, 0.0], [0.0, 11.814, 0.0], [0.0, 0.0, 33.567]], "sites_fractional": [["Ga", 0.0055, 0.9827, 0.4336], ["Ga", 0.2083, 0.2137, 0.4459], ["Ga", 0.0137, 0.5038, 0.4386], ["Ga", 0.2102, 0.7355, 0.4479], ["Ga", 0.5123, 0.9903, 0.424], ["Ga", 0.6976, 0.2241, 0.4298], ["Ga", 0.5259, 0.55, 0.442], ["Ga", 0.6502, 0.8005, 0.4589], ["As", 0.1313, 0.3691, 0.3996], ["Sb", 0.3621, 0.1263, 0.3981], ["As", 0.1232, 0.8624, 0.3938], ["Sb", 0.3665, 0.6401, 0.3997], ["As", 0.6185, 0.3897, 0.3976], ["Sb", 0.8719, 0.1262, 0.3974], ["As", 0.6374, 0.8702, 0.3885], ["Sb", 0.8672, 0.643, 0.4066], ["Ga", 0.0105, 0.2538, 0.3532], ["Ga", 0.2379, 0.9954, 0.3517], ["Ga", 0.9981, 0.7373, 0.3531], ["Ga", 0.2455, 0.5012, 0.3543], ["Ga", 0.5067, 0.2537, 0.3536], ["Ga", 0.7475, 0.0068, 0.3491], ["Ga", 0.5043, 0.7477, 0.3507], ["Ga", 0.7561, 0.5095, 0.3556], ["As", 0.125, 0.125, 0.3079], ["Sb", 0.375, 0.375, 0.3079], ["As", 0.125, 0.625, 0.3079], ["Sb", 0.375, 0.875, 0.3079], ["As", 0.625, 0.125, 0.3079], ["Sb", 0.875, 0.375, 0.3079], ["As", 0.625, 0.625, 0.3079], ["Sb", 0.875, 0.875, 0.3079], ["Ga", 0.0087, 0.0, 0.2639], ["Ga", 0.2413, 0.25, 0.2639], ["Ga", 0.0087, 0.5, 0.2639], ["Ga", 0.2413, 0.75, 0.2639], ["Ga", 0.5087, 0.0, 0.2639], ["Ga", 0.7413, 0.25, 0.2639], ["Ga", 0.5087, 0.5, 0.2639], ["Ga", 0.7413, 0.75, 0.2639], ["As", 0.125, 0.375, 0.22], ["Sb", 0.375, 0.125, 0.22], ["As", 0.125, 0.875, 0.22], ["Sb", 0.375, 0.625, 0.22], ["As", 0.625, 0.375, 0.22], ["Sb", 0.875, 0.125, 0.22], ["As", 0.625, 0.875, 0.22], ["Sb", 0.875, 0.625, 0.22], ["Ga", 0.0087, 0.25, 0.176], ["Ga", 0.2413, 0.0, 0.176], ["Ga", 0.0087, 0.75, 0.176], ["Ga", 0.2413, 0.5, 0.176], ["Ga", 0.5087, 0.25, 0.176], ["Ga", 0.7413, 0.0, 0.176], ["Ga", 0.5087, 0.75, 0.176], ["Ga", 0.7413, 0.5, 0.176], ["As", 0.125, 0.125, 0.132], ["Sb", 0.375, 0.375, 0.132], ["As", 0.125, 0.625, 0.132], ["Sb", 0.375, 0.875, 0.132], ["As", 0.625, 0.125, 0.132], ["Sb", 0.875, 0.375, 0.132], ["As", 0.625, 0.625, 0.132], ["Sb", 0.875, 0.875, 0.132], ["Ga", 0.0146, 0.0024, 0.0833], ["Ga", 0.2428, 0.2447, 0.0876], ["Ga", 0.0194, 0.4958, 0.0867], ["Ga", 0.2296, 0.7578, 0.0863], ["Ga", 0.5074, 0.0047, 0.0875], ["Ga", 0.7457, 0.2416, 0.0853], ["Ga", 0.5043, 0.5014, 0.0895], ["Ga", 0.7432, 0.7483, 0.0905], ["As", 0.1389, 0.3741, 0.041], ["Sb", 0.3707, 0.1239, 0.0411], ["As", 0.1093, 0.8642, 0.0387], ["Sb", 0.3612, 0.6172, 0.0459], ["As", 0.6061, 0.3612, 0.0473], ["Sb", 0.8884, 0.1351, 0.0341], ["As", 0.6376, 0.881, 0.0482], ["Sb", 0.8738, 0.6209, 0.046], ["Ga", 0.0109, 0.2966, 0.9888], ["Ga", 0.252, 0.9748, 0.0008], ["Ga", 0.8977, 0.7375, 0.9817], ["Ga", 0.2707, 0.4732, 0.9933], ["Ga", 0.4666, 0.2797, 0.9975], ["Ga", 0.7645, 0.9773, 0.998], ["Ga", 0.5237, 0.7364, 0.0188], ["Ga", 0.7179, 0.4965, 0.0133], ["Si", 0.9514, 0.3982, 0.5211], ["O", 0.9656, 0.7221, 0.831], ["Si", 0.9712, 0.2002, 0.9018], ["Zr", 0.5314, 0.7666, 0.7356], ["O", 0.3606, 0.9994, 0.8588], ["Si", 0.5782, 0.6223, 0.9478], ["O", 0.2361, 0.9508, 0.7674], ["O", 0.4481, 0.4661, 0.6556], ["Zr", 0.5759, 0.0261, 0.5064], ["Si", 0.6319, 0.5377, 0.7122], ["O", 0.4918, 0.7288, 0.9601], ["Si", 0.8709, 0.5908, 0.7235], ["Si", 0.3814, 0.8106, 0.9503], ["O", 0.6119, 0.1126, 0.456], ["Si", 0.2498, 0.5238, 0.8649], ["O", 0.846, 0.0497, 0.7399], ["O", 0.7872, 0.8353, 0.6542], ["O", 0.4672, 0.9582, 0.7825], ["O", 0.8827, 0.6414, 0.6788], ["O", 0.8976, 0.8528, 0.5478], ["Si", 0.1332, 0.9113, 0.7383], ["O", 0.5569, 0.6438, 0.6945], ["O", 0.2025, 0.0373, 0.9523], ["O", 0.9208, 0.321, 0.7876], ["Zr", 0.0521, 0.1296, 0.518], ["O", 0.515, 0.4301, 0.8451], ["Si", 0.3555, 0.1814, 0.702], ["O", 0.4411, 0.0254, 0.6201], ["Zr", 0.241, 0.887, 0.5447], ["Si", 0.5833, 0.9361, 0.8081], ["O", 0.1759, 0.8331, 0.7008], ["O", 0.394, 0.4444, 0.5503], ["O", 0.9007, 0.0528, 0.5154], ["O", 0.391, 0.8614, 0.5729], ["O", 0.2625, 0.7496, 0.9581], ["O", 0.2143, 0.145, 0.8794], ["O", 0.5457, 0.2199, 0.6142], ["O", 0.621, 0.0631, 0.5622], ["O", 0.469, 0.2465, 0.7143], ["O", 0.6527, 0.3594, 0.8962], ["Zr", 0.4397, 0.4818, 0.7959], ["Si", 0.6094, 0.6755, 0.8149], ["O", 0.6168, 0.8049, 0.7939], ["Si", 0.6971, 0.4052, 0.5491], ["O", 0.5331, 0.6249, 0.7767], ["O", 0.9847, 0.2725, 0.5356], ["O", 0.6621, 0.0678, 0.9725], ["O", 0.4427, 0.6231, 0.5909], ["O", 0.977, 0.2325, 0.7212], ["Si", 0.6559, 0.1787, 0.5843], ["O", 0.7492, 0.4609, 0.9617], ["Si", 0.589, 0.1117, 0.9362], ["Si", 0.8659, 0.493, 0.9405], ["Si", 0.2324, 0.3695, 0.7309], ["O", 0.1146, 0.8304, 0.5781], ["Si", 0.8219, 0.008, 0.7848], ["O", 0.2836, 0.6261, 0.8949], ["O", 0.7723, 0.2606, 0.8414], ["O", 0.644, 0.4538, 0.59], ["O", 0.2665, 0.5046, 0.613], ["O", 0.6798, 0.0273, 0.6561], ["O", 0.1288, 0.6017, 0.4721], ["O", 0.9155, 0.4602, 0.7257], ["O", 0.5648, 0.8464, 0.6298], ["O", 0.2949, 0.6422, 0.6739], ["O", 0.9442, 0.8834, 0.4696], ["O", 0.8285, 0.4369, 0.5406], ["Si", 0.6645, 0.8933, 0.6604], ["Si", 0.9503, 0.7756, 0.7873], ["Si", 0.8956, 0.2328, 0.8228], ["O", 0.1767, 0.5466, 0.9593], ["Si", 0.3569, 0.1849, 0.5248], ["Zr", 0.985, 0.6231, 0.8778], ["O", 0.6865, 0.0164, 0.7952], ["O", 0.6143, 0.6109, 0.9954], ["O", 0.0636, 0.471, 0.5339], ["O", 0.3333, 0.4012, 0.7606], ["O", 0.0158, 0.0681, 0.9016], ["Si", 0.336, 0.5493, 0.574], ["O", 0.4223, 0.2164, 0.8689], ["O", 0.8457, 0.2348, 0.9156], ["O", 0.9095, 0.6272, 0.9428], ["O", 0.7296, 0.9033, 0.4964], ["Si", 0.3482, 0.0275, 0.7704], ["O", 0.3749, 0.7874, 0.725], ["O", 0.241, 0.236, 0.7194], ["Si", 0.3288, 0.1311, 0.8522], ["O", 0.5381, 0.6567, 0.8541], ["O", 0.737, 0.5921, 0.7354], ["O", 0.6185, 0.6542, 0.4652], ["O", 0.3082, 0.5473, 0.822], ["O", 0.4962, 0.02, 0.9224], ["O", 0.7068, 0.2324, 0.6828], ["Si", 0.1189, 0.5909, 0.5218], ["Si", 0.1426, 0.106, 0.9185], ["O", 0.0868, 0.7111, 0.9121], ["O", 0.0886, 0.1083, 0.4585], ["O", 0.4272, 0.4686, 0.4728], ["O", 0.2419, 0.6089, 0.5441], ["O", 0.5222, 0.2299, 0.9478], ["O", 0.6062, 0.441, 0.5148], ["Si", 0.4709, 0.4089, 0.5124], ["O", 0.2431, 0.4361, 0.6888], ["Si", 0.8342, 0.7114, 0.6403], ["O", 0.8348, 0.8675, 0.969], ["Si", 0.9501, 0.0995, 0.7133], ["Si", 0.4586, 0.945, 0.8852], ["O", 0.1105, 0.5237, 0.8625], ["O", 0.4018, 0.8345, 0.9039], ["O", 0.895, 0.0981, 0.6689], ["Si", 0.993, 0.7736, 0.5688], ["O", 0.9892, 0.2515, 0.8576], ["Si", 0.2937, 0.7747, 0.6862], ["O", 0.6223, 0.8723, 0.7058], ["O", 0.855, 0.8763, 0.7905], ["O", 0.023, 0.679, 0.5356], ["Si", 0.8672, 0.9212, 0.5072], ["Si", 0.4179, 0.1563, 0.6137], ["O", 0.3027, 0.4101, 0.8845], ["Si", 0.3152, 0.5123, 0.6583], ["O", 0.4078, 0.0609, 0.5131], ["O", 0.3465, 0.8441, 0.6493], ["O", 0.2391, 0.2196, 0.5018], ["O", 0.3687, 0.0599, 0.7236], ["O", 0.3727, 0.3761, 0.9687], ["O", 0.1648, 0.0358, 0.5446], ["O", 0.7686, 0.175, 0.611], ["O", 0.3502, 0.1939, 0.6534], ["O", 0.5651, 0.9263, 0.8551], ["O", 0.7228, 0.6044, 0.8241], ["O", 0.0744, 0.2304, 0.9358], ["Si", 0.9799, 0.3516, 0.7455], ["O", 0.5669, 0.435, 0.7338], ["O", 0.5193, 0.5181, 0.9246], ["Zr", 0.6586, 0.5318, 0.8761], ["O", 0.3497, 0.1899, 0.5737], ["O", 0.6832, 0.2681, 0.5496], ["O", 0.8501, 0.498, 0.891], ["O", 0.4576, 0.271, 0.5107], ["O", 0.9409, 0.4088, 0.4734], ["O", 0.1099, 0.3901, 0.7509], ["O", 0.2312, 0.8195, 0.4924], ["O", 0.3863, 0.9031, 0.9849], ["O", 0.324, 0.13, 0.8025], ["O", 0.9251, 0.6736, 0.7561], ["Si", 0.7312, 0.252, 0.8873], ["Si", 0.7667, 0.133, 0.657], ["Zr", 0.5708, 0.3302, 0.6804], ["O", 0.6794, 0.6544, 0.9183], ["O", 0.5214, 0.8974, 0.4712], ["Zr", 0.5796, 0.573, 0.6238], ["O", 0.661, 0.1381, 0.8959], ["O", 0.0591, 0.8376, 0.7686], ["O", 0.7231, 0.6555, 0.6207], ["O", 0.6686, 0.4753, 0.6705], ["Si", 0.1988, 0.655, 0.9314], ["O", 0.8935, 0.0984, 0.8114], ["Si", 0.4371, 0.8894, 0.6168], ["O", 0.0604, 0.0184, 0.72], ["O", 0.9373, 0.7232, 0.6091], ["O", 0.9633, 0.4133, 0.9582], ["Zr", 0.4532, 0.3578, 0.9018]]}, "definitions": "The barrier for holes is the channel's valence edge less the insulator's, and that for electrons is the insulator's conduction edge less the channel's. By our own rule, the glass's valence edge passes over one filled level for every 20 anions, which in oxides usually puts it 0.2 to 0.7 eV under the highest, and with nitrogen can put it further. Its conduction edge passes over up to as many empty levels that are spread over fewer than ten atoms.", "run_times": ["r²SCAN and HSE06 on the channel's crystal in our DFT code (8 atoms): 91 s on 16 vCPUs (AMD EPYC).", "melt, quench and vibrations of the glass with PET-MAD, 6 runs (105 atoms): 2,096 to 2,919 s each on 4 vCPUs (AMD EPYC).", "r²SCAN relaxation of the glass in our DFT code, 6 runs (105 atoms): 147 to 298 s each on 16 vCPUs (AMD EPYC, Intel Xeon).", "levels of the glass in our DFT code, once with HSE06 and twice with dielectric-dependent PBE0, 6 runs (105 atoms): 172 to 448 s each on 16 vCPUs (AMD EPYC, Intel Xeon).", "melt and quench of the insulator on the channel with PET-MAD, 10 runs (250 atoms): 968 to 1,474 s each on 16 vCPUs (AMD EPYC).", "r²SCAN relaxation of the stack in our DFT code, 10 runs (250 atoms): 238 to 659 s each on 16 vCPUs (AMD EPYC, Intel Xeon)."]}